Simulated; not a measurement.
{"formula": "Cr(NH3)2HP2O7·3H2O", "space_group": "P-1", "property": "orbital make-up of the electronic states", "method": {"name": "r²SCAN+U+rVV10 (U = 1 eV on Cr), with Löwdin's projections of the states", "program": "our DFT code", "known_error": "In our tests on eleven compounds of Cr to Ni, VASP's U, which acts on other orbitals than our DFT code's, gave the d states 1 to 9 points more of the valence edge, in one made the lowest empty state another band's, and moved the d states' centre up by up to 0.4 eV and the anion's p down by up to 0.6 in the five where those were compared, while another choice of orbitals often changes a share by 10 to 60% of itself."}, "notes": ["Our DFT code projects the states on free atoms' orbitals, made orthogonal by Löwdin's method, and our own script averages over energy, so counts and shares are approximate.", "A shell's centre is the mean energy of the middle 80% of its filled states, over all its element's atoms, and its marks are the means around their 10% and 90% points. Its count includes its share of the bonds, so a formally empty shell has one too.", "What a shell has below the lowest energy that is counted, as in the 2s bands of N, O and F, is left out, so its count can be short.", "Energies are from the valence-band top, and states are counted down to −12 eV. A shell may have gaps between its marks, so its centre is a mean and needn't be a level. Weight in a distant band can pull a mark far out, and the centre too.", "The U lowers the filled states of the shell that it acts on and raises the empty ones, so these figures depend on its size.", "The shares of the highest filled and the lowest empty state are means over any states that are degenerate with them. Those within 0.3 eV can differ, since a flatter band nearby can outweigh that state.", "The rest of the states lies in shells that aren't named, such as most elements' outer s, or in no orbital, as between the atoms. Most metals' empty p shells aren't projected on, so their neighbours' counts and shares take in part of that weight.", "The remaining notes are on the crystal's structure and ground state.", "In our tests on oxides, the gap in r²SCAN with a U missed measured ones by 0.5 eV on average, and was about as often too wide as too narrow.", "r²SCAN+U+rVV10 can choose the wrong magnetic order, or give one to a crystal that really has none."], "caution": "The crystal's structure or ground state is in some doubt; see the notes after the results.", "values": {"filled_shells": {"N 2p": {"electrons_per_atom": 4.3, "centre_eV": -4.94, "lower_mark_eV": -6.6, "upper_mark_eV": -1.8}, "H 1s": {"electrons_per_atom": 0.4, "centre_eV": -6.71, "lower_mark_eV": -8.3, "upper_mark_eV": -4.5}, "Cr 3d": {"electrons_per_atom": 4.1, "centre_eV": -1.58, "lower_mark_eV": -5.2, "upper_mark_eV": -0.1}, "P 3p": {"electrons_per_atom": 1.1, "centre_eV": -5.63, "lower_mark_eV": -9.2, "upper_mark_eV": -2.6}, "O 2p": {"electrons_per_atom": 5.0, "centre_eV": -3.53, "lower_mark_eV": -7.6, "upper_mark_eV": -1.1}}, "shares_within_0.3_eV_of_the_valence_band_top_percent": {"Cr 3d": 57, "O 2p": 38, "N 2p": 2, "H 1s": 1, "the rest": 2}, "shares_within_0.3_eV_of_the_conduction_band_bottom_percent": {"Cr 3d": 66, "O 2p": 13, "N 2p": 8, "P 3p": 1, "H 1s": 1, "the rest": 11}, "shares_of_the_highest_filled_state_percent": {"Cr 3d": 50, "O 2p": 45, "N 2p": 2, "H 1s": 1, "P 3p": 1, "the rest": 2}, "shares_of_the_lowest_empty_state_percent": {"Cr 3d": 69, "O 2p": 16, "N 2p": 3, "P 3p": 1, "H 1s": 1, "the rest": 11}}, "structure": {"cell": {"a": 6.865, "b": 8.098, "c": 9.52, "alpha": 104.48, "beta": 100.36, "gamma": 101.82}, "sites": [["N", "2i", 0.1626, 0.4292, 0.3898], ["N", "2i", 0.3126, 0.2124, -0.0054], ["H", "2i", 0.0437, 0.3414, 0.4051], ["H", "2i", 0.0456, 0.6918, 0.0237], ["H", "2i", 0.1079, 0.2937, 0.7192], ["H", "2i", 0.1381, 0.729, 0.888], ["H", "2i", 0.1178, 0.5415, 0.3893], ["H", "2i", 0.2079, 0.0964, 0.9324], ["H", "2i", 0.2078, 0.211, 0.5931], ["H", "2i", 0.2217, 0.9286, 0.5041], ["H", "2i", 0.2795, 0.4648, 0.4833], ["H", "2i", 0.297, 0.646, 0.2021], ["H", "2i", 0.3204, 0.2959, 0.9308], ["H", "2i", 0.4513, 0.1826, 0.0134], ["H", "2i", 0.4749, 0.3878, 0.7597], ["Cr", "2i", 0.2462, 0.3197, 0.1964], ["P", "2i", 0.2189, 0.9646, 0.278], ["P", "2i", 0.3805, 0.8257, 0.7109], ["O", "2i", 0.0172, 0.6564, 0.9133], ["O", "2i", 0.1219, 0.0769, 0.1961], ["O", "2i", 0.1193, 0.7683, 0.2133], ["O", "2i", 0.2223, 0.0285, 0.4464], ["O", "2i", 0.212, 0.8048, 0.5757], ["O", "2i", 0.2289, 0.3142, 0.6787], ["O", "2i", 0.3148, 0.845, 0.8549], ["O", "2i", 0.3786, 0.5589, 0.1846], ["O", "2i", 0.4517, 0.9874, 0.2652], ["O", "2i", 0.5033, 0.3168, 0.3221]], "relaxed_in": "r²SCAN+U+rVV10 (U = 1 eV on Cr)", "starting_structure": "a calculated one from the Materials Project"}, "ground_state": {"method": "r²SCAN+U+rVV10", "program": "our DFT code", "energy_above_hull_meV_per_atom": 25, "magnetic_order": "antiferromagnetic", "kind_of_order_is_decided_in_this_method": false}, "notes_on_the_results": {"notes": ["The remaining notes are on the crystal's structure and ground state.", "The magnetic order is undecided, since the lowest states are too close to rank with confidence.", "The gap depends on the order: in r²SCAN+U+rVV10 and on the same k-points, another state, with a net moment of 3.0 μB per formula unit, has a gap that is 0.07 eV narrower."]}, "run_times": {"this_property": ["Our DFT code, r²SCAN+U+rVV10 single point with density of states (56 atoms, 48 k-points, 504-point k-mesh for the density of states, spin-polarised): 12 min on 16 vCPUs (AMD EPYC)."]}}